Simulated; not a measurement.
{"formula": "AgMg2InSe4", "space_group": "I-42m", "property": "point defect", "of": {"defect": "Li on Mg's site"}, "method": {"name": "r²SCAN+rVV10 supercell at one k-point, searched from several starting structures in PBEsol, corrected for its size, and set against HSE06's band edges", "program": "VASP 6.6.1, with our DFT code for the band edges and the permittivity, and pydefect 0.10.1 for the correction", "known_error": "Twenty-four acceptors' levels were 0.26 eV from measured ones on average, and mostly too deep, and localised holes were up to 0.8 eV too deep; formation energies were 0.5 eV off for Schottky and Frenkel pairs, nearly all in halides, and a like calculation of neutral oxygen vacancies was 0.8 eV off."}, "notes": ["Charges from +1 to −1 were calculated, in a supercell of 48 atoms whose images lie 11.2 Å apart. There, at one mean-value k-point, away from Γ, VASP relaxed nine defect structures with PBEsol, and then, with r²SCAN+rVV10, the best at each charge that the defect held. A relaxation stops, often at its first step in the second functional, once it is predicted to gain under 4 meV more in the first or 8 meV in the second, and that gain is counted. One that runs out of steps may have up to 50 meV left. The size correction (after Kumagai and Oba) uses a static permittivity of 8.0 to 8.3 by axis.", "Only the nearest neighbours are listed, so longer bonds may be left out.", "The remaining notes are on the crystal's structure and ground state.", "r²SCAN+rVV10 puts Cu's and Ag's filled d levels too high, so such a compound's gap is typically 0.6 to 1.1 eV too narrow, and can close."], "caution": "Some of these results are doubtful; see the notes after them.", "structure": {"cell": {"a": 6.051, "c": 11.708}, "sites": [["Ag", "2a", 0, 0, 0], ["Mg", "4d", 0, 0.5, 0.25], ["In", "2b", 0, 0, 0.5], ["Se", "8i", 0.2457, 0.2457, 0.371]], "relaxed_in": "r²SCAN+rVV10", "starting_structure": "a calculated one from the Alexandria database"}, "values": {"host_band_gap_eV": 2.21, "stable_charges": [0, -1], "further_charges_may_be_stable": true, "transition_levels": [{"charges": "0/-1", "above_valence_band_eV": 0.49, "below_conduction_band_eV": 1.72}], "formation_energy_with_fermi_level_at_valence_band_top_eV": {"+1": 1.47, "0": 1.02, "-1": 1.51}, "formation_energy_with_fermi_level_in_mid_gap_eV": 0.41, "growth_for_these_energies": {"favours_the_defect": "most", "chemical_potentials_from_elements_at_0_K_eV": {"Li": -2.26, "Mg": -2.88}, "in_equilibrium_with": ["the phases into which the crystal would decompose, in its place", "solid MgSe from the Materials Project", "solid Ag₂Se from the Materials Project", "solid MgSe₂ from the Materials Project", "solid LiAgIn₂Se₄ from OQMD"]}, "unpaired_electrons": {"0": 1, "-1": 0}}, "ground_state": {"method": "r²SCAN+rVV10", "program": "our DFT code", "energy_above_hull_meV_per_atom": 17, "magnetic_order": "none"}, "notes_on_the_results": {"notes": ["Aligned by the mean electrostatic potential, HSE06's valence-band top lies 0.37 eV below r²SCAN+rVV10's, and its conduction-band bottom 0.17 eV above r²SCAN+rVV10's, whose gap is 1.67 eV with the supercell's settings. Unless it is said below, a deep level stays put while those edges move, so its depth changes by that edge's shift.", "At the level (0/−1) the hole is localised on and around one Se (one with 1 Ag, 1 In, 1 Li and 1 Mg neighbours), though it is at the point of spreading. Its energy is taken from the orbital that it empties, in the distorted cell with that orbital filled, since r²SCAN would spread it out, and moves with the valence-band top from r²SCAN to HSE06. In our tests holes that spread this far over their neighbours came out 0.2 to 0.3 eV too deep in a cell of the usual size. It isn't known whether the defect can turn positive, since no starting structure put a second hole into the first one's distortion.", "At a charge of −1, it has 4 Se at 2.49 to 2.52 Å, where Mg had 4 Se at 2.57 Å. At a charge of 0 the defect has the localised hole. 30% of its orbital is on one Se, with 22% on one Ag and 9% on another Se nearby. The first Se's bond to Li, of 2.49 Å, lengthens by 0.21 Å, its bond to Mg, of 2.53 Å, lengthens by 0.09 Å, its bond to In, of 2.56 Å, lengthens by 0.03 Å, and its bond to Ag, of 2.63 Å, lengthens by 0.10 Å.", "At a charge of +1 it or the atoms near it can rearrange, but the best such structure that was found misses being stable by 0.45 eV where it comes nearest: it has 4 Se at 2.39 to 2.62 Å, where Mg had 4 Se at 2.57 Å, and lies 0.6 Å off the site, and 2 Se atoms have moved 0.8 to 0.9 Å off their sites.", "These energies put the crystal 17 meV per atom above its competing phases of other formulas, which is within the functional's error, so it is taken as level with them, which narrows the chemical potentials' range or fixes them.", "The following capture's numbers are only for information, and aren't settled, since the carrier is loosely trapped, and in GaN such a one's emission came out 0.8 eV too low. At a charge of 0 the defect can capture an electron from the conduction-band bottom, which frees 1.72 eV. The atoms then move, by 2.9 amu^½ Å in mass-weighted distance, and give 0.23 eV to phonons, so the emission peaks at 1.49 eV. Of that relaxation, 0.08 eV is the correction for the cell's size, mostly for the ions' polarisation beyond it. The motion and its forces are only those within the cell. By the forces that set off that motion, the phonons' mean energy is 29 meV, and so the Huang–Rhys factor is 7.9. That makes the band 0.19 eV wide at half its height in the cold, and 0.27 eV at 300 K. The two states' parabolas cross 2.4 eV up, which is the classical barrier to capture without light. Any error in HSE06's gap passes into these energies.", "With the Fermi level less than 0.70 eV below the conduction-band bottom its energy is below zero, so it would form until it had pushed the Fermi level back."]}, "run_times": {"this_property": ["Our DFT code, r²SCAN single point, 2 runs (8 atoms): 8 s (75 k-points) and 13 s (200 k-points) on 4 vCPUs (AMD EPYC).", "Our DFT code, r²SCAN single point with band energies, 3 runs (8 atoms): from 8 s (75 k-points, bands at 3 k-points) to 15 s (75 k-points, bands at 49 k-points) on 4 vCPUs (AMD EPYC), summing to 34 s.", "Our DFT code, HSE06 single point (8 atoms, 75 k-points): 34 s on 16 vCPUs (AMD EPYC).", "Our DFT code, r²SCAN DFPT Γ-point phonons, permittivity and Born charges with their ground state (8 atoms, 75 k-points, further k-points of its own for the field's response): 42 s on 16 vCPUs (AMD EPYC).", "pydefect, finite-size charge corrections, 11 runs: 2 to 3 s each on 4 vCPUs (AMD EPYC), summing to 27 s.", "Its runs, timed or not, include those on the perfect crystal, and any on an element, but not those behind its hull of competing phases."]}}